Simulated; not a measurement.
{"formula": "VCoB2", "space_group": "Pnma", "property": "relaxed structure and formation energy", "method": {"name": "r²SCAN", "program": "dft", "known_error": "On alloys and other crystals with few anions or none in our tests, it missed measured formation enthalpies by 0.05 eV per atom and volumes by 1.5% on average. Its competing phases and elements may have used any of our builds. Put on one zero, their energies agreed within 0.13 meV per atom in nine of ten, but about one magnetic run in fifty ended in another state."}, "notes": ["A learned potential took the relaxation's first steps, and DFT finished it. No distortion of lower symmetry was looked for, except any that an order of spins or orbitals brings, so the crystal may be unstable against one.", "The hull is built from a list of measured and predicted phases of these elements, in the same method. Most of those were relaxed by a learned potential and then loosely by DFT, which in a few left the potential's cell as it was.", "In our tests the cohesive energies of 22 transition metals missed by 0.4 eV per atom on average, and a compound carries its elements' errors in proportion.", "The states at the Fermi level are averaged over about 0.1 eV.", "A label such as B1 counts that element's sites, in the structure's order.", "The formation energy is relative to bcc V, ferromagnetic fcc Co (lower in r²SCAN than its usual form) and α-rhombohedral B.", "Our list of phases has no other structure of this formula, so none was compared.", "r²SCAN puts the magnetic metals Cr, Fe and Co too low in energy beside many of their compounds, so one that has been made can seem unstable, most of all where that element is among its competing phases. In our tests, the formation energies of CoSb, Co₂P, Zr₂Co, HfCo₂, FeGe, FeSi and Cr₃Si lay about 0.1 to 0.2 eV per atom above measured ones, but those of Pt's alloys with Cr or Fe (CrPt₃, FePt, FePt₃ and Fe₃Pt) lay about as far below."], "values": {"formation_energy_eV_per_atom": -0.499, "energy_above_hull_meV_per_atom": 111, "cohesive_energy_eV_per_atom": 5.94, "band_gap_eV": 0.0, "states_at_fermi_level_per_eV_per_atom": 0.59, "unenhanced_sommerfeld_coefficient_mJ_per_K2_per_mol_of_atoms": 1.38, "density_g_per_cm3": 6.43, "volume_Å3_per_atom": 8.49, "magnetic_order": "none", "dimensions_of_bonding": 3, "is_polar": false, "nearest_neighbours_Å": {"B–B": 1.79, "Co–B": 1.95, "V–B": 2.25}, "neighbours": {"V": "9 B at 2.25 to 2.52 Å, 5 Co (2 at 2.60, 2 at 2.65 and 1 at 2.78 Å) and 4 V (2 at 2.94 and 2 at 3.03 Å)", "Co": "5 B at 1.95 to 2.08 Å, 2 Co at 2.36 Å and 5 V (2 at 2.60, 2 at 2.65 and 1 at 2.78 Å)", "B1": "2 B at 1.79 Å, 2 Co at 1.95 and 1.96 Å and 5 V (2 at 2.25, 1 at 2.32 and 2 at 2.52 Å)", "B2": "2 B at 1.79 Å (116° apart), 3 Co (2 at 2.03 and 1 at 2.08 Å) and 4 V (1 at 2.29, 2 at 2.31 and 1 at 2.41 Å)"}, "lowest_mixture_of_other_formulas": [{"formula": "VCo2B4", "space_group": "Immm", "share_of_atoms": 0.438, "formation_energy_eV_per_atom": -0.513, "structure_is_from": "Alexandria"}, {"formula": "V3B4", "space_group": "P-4m2", "share_of_atoms": 0.438, "formation_energy_eV_per_atom": -0.882, "structure_is_from": "our own calculations"}, {"formula": "Co", "share_of_atoms": 0.125}], "energy_above_that_mixture_meV_per_atom": 111}, "structure": {"cell": {"a": 5.733, "b": 3.027, "c": 7.822}, "sites": [["V", "4c", 0.1331, 0.25, 0.1283], ["Co", "4c", 0.487, 0.25, 0.8845], ["B", "4c", 0.1529, 0.25, 0.8325], ["B", "4c", 0.2413, 0.25, 0.4256]], "relaxed_in": "r²SCAN", "before_relaxation": {"source": "a calculated one from the Alexandria database", "space_group": "Pnma", "cell": {"a": 5.791, "b": 3.026, "c": 7.889}, "sites": [["V", "4c", 0.1323, 0.25, 0.128], ["Co", "4c", 0.4884, 0.25, 0.8835], ["B", "4c", 0.1537, 0.25, 0.8337], ["B", "4c", 0.2429, 0.25, 0.4255]]}}, "notes_on_the_results": {"notes": ["The relaxed crystal is itself among the listed phases, one built by analogy with a form of TaCoB₂.", "No lower state came from starting with parallel or opposed spins."]}, "run_times": {"relaxation_and_ground_state": ["The learned potential PET-OMat, first guess at the structure, which DFT may not use (16 atoms): 10 s on 4 vCPUs (AMD EPYC).", "r²SCAN single point, 7 runs (16 atoms): from 21 s (216 k-points, light settings) to 67 s (216 k-points, spin-polarised, light settings) on 4 vCPUs (Intel Xeon), summing to 4.7 min.", "r²SCAN single point, 4 runs: from 12 s (16 atoms, 650 k-points) to 34 s (32 atoms, 108 k-points, spin-polarised, light settings) on 16 vCPUs (Intel Xeon), summing to 1.7 min.", "r²SCAN relaxation (16 atoms, 288 k-points, 6 steps): 9 s on 16 vCPUs (AMD EPYC).", "r²SCAN single point with band energies (16 atoms, 360 k-points, bands at 276 k-points): 15 s on 16 vCPUs (Intel Xeon).", "Together these used 53 vCPU-minutes."]}}